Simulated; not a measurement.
{"step": "Ti(CH3)Cl3* → Ti(CH2)Cl3* + H*", "covered_by": "H*, 24 in the cell, or 17.6 a nm²", "face": "C54-TiSi₂(111)", "about": "Part of a network of reactions for the thermal atomic layer deposition of TiSi2 on itself. The slab was cut from the crystal at rev-vdW-DF2's lattice (a = 4.805, b = 8.267, c = 8.541 Å), and is 6.9 Å thick, with its lowest 42% of atoms held and Si outermost. In rev-vdW-DF2 it had the lowest surface energy of 26 endings of 9 low-index faces that aren't polar, each in its smallest cell, at chemical potentials midway between those of the film's equilibria with its two neighbouring solids. In rev-vdW-DF2's tests of this slab with Cl, CO and an adatom, a finer k-mesh than the energies' moved an energy of adsorption by up to 0.01 eV (1.1%), a wider cell (where the site was the same) by 0.006 eV (0.5%), and more held layers by 0.04 eV (3.5%), where the percentages are of those energies' mean size. The film is taken to be this form of the crystal, though it may grow in another, or be amorphous.", "method": "Plane-wave PAW DFT in our DFT code. rev-vdW-DF2 made the structures and vibrations, from starts that learned potentials proposed, and r²SCAN+rVV10, optB88-vdW and RPBE are single points on those structures. optB88-vdW is close kin to rev-vdW-DF2, so their agreement shows little. RPBE has no dispersion, so it binds large fragments too weakly, to the slab and to each other. A star marks what is adsorbed. Energies are electronic, with no zero-point energy unless they say so. PET-MAD ran with D3 dispersion. The slab is Ti24Si48, with its lowest 30 atoms held, in a cell of 1.36 nm² by 27.5 Å, with a dipole correction. Its k-mesh is 2×2 shifted for structures and 3×3 for energies, which are extrapolated from a Gaussian smearing of 0.2 eV. Each energy had a search for lower electronic states. rev-vdW-DF2's also tested for a magnet, and the other methods have spin only where it found one. In a bond or a structure the slab's atoms are marked (s) and the layer's (l), and z is from the slab's highest atom under the layer alone. Atoms count as bonded within 1.22 times the sum of their covalent radii plus 0.1 Å, and hollows of different stacking aren't told apart. Wavenumbers are with the slab held still, so by the reduced mass the stretch of a bond to one of its atoms is too low, by up to about half where that atom is much the lighter. The layer is held still too, so the stretch of a heavy atom's bond to one of its light atoms can be several times too low. The layer's copies are spectators, and whatever the equation names is added to them. Every structure has that same count, which stay whole on the slab but are arranged anew, and its energy is taken against the layer alone, as its own search arranged it, which needn't be the lowest way. What is added can squeeze the spectators into the rest of a small cell, which can cost more than on a wide face at this coverage. Only a metal atom that is added, bare or in a complex, may bond to spectators, and not if one of its ligands is their like. Any other bond to one counts as another species, and so as another step. Whether such a layer would form, or last at a process's temperature, isn't tested here. Each reactant and product is at its lowest found, in a cell of its own with the whole layer. But Ti(CH3)Cl3* was sought by landing the free molecule, so a lower form may lie behind a barrier. A path may pass through such a form, and the values still count from the given one.", "the_layer_alone_in_rev-vdW-DF2": {"copies_by_their_bonds": {"H to 1 Si and 1 Ti": 13, "H to 1 Si": 8, "H to 2 Ti": 2, "H to 1 Si and 2 Ti": 1}, "it_rebuilds_the_face": "It moves atoms of the slab by up to about 1.5 Å."}, "search": "The learned potential PET-MAD began 18 scans and 40 guesses with the bonds half made, tried tops in 80 further arrangements of the spectators, and refined the lowest. A further search put DFT's top on the clean face among the spectators. DFT tried only the lowest few paths, and a lower one may exist. Moves between sites, of the spectators too, are taken to be faster than the step.", "known_errors": ["Against 15 barriers of small molecules on Ru, Rh, Ir and NiAl, derived from measurements (three are those of functionals that match molecular beams, one of them RPBE), the mean absolute error was 0.41 eV (46% of the mean size) in rev-vdW-DF2, 0.50 (55%) in r²SCAN+rVV10, 0.35 (39%) in optB88-vdW and 0.16 (18%) in RPBE. On average rev-vdW-DF2 put the 7 from the gas 0.56 eV (77%) too low, the 5 splittings on the surface 0.29 eV (31%) too low and the 3 recombinations 0.28 eV (22%) too high. In rev-vdW-DF2, 29 differences between them of over 0.2 eV (0.87 on average) were 58% off, and 86% had the right sign. So rev-vdW-DF2 missed our pass mark (0.2 eV and 25%, with differences under 50% off and 85% right in sign). RPBE met it. Trends between faces are barely tested. No measured case had a halogen, a precursor or a large ligand, or was on Mo or a silicide.", "In all 26 whole reactions that were checked against tabulated enthalpies (of metal halides, carbonyls and RuO₄), all four methods put the way from the gaseous precursor to the film too far uphill, by a mean 1.6 to 1.9 eV a molecule (47% to 57% of the mean size). Their spread doesn't show this error, and how it's shared among the steps is unknown.", "That check is of clean faces. Among spectators only two values were checked, water's binding among O on Ru and CO's barrier to burning among O on Rh (with 0.44 of a layer, against the measured 0.5), and the mean absolute error was 0.18 eV (20% of the mean size) in rev-vdW-DF2, 0.33 (37%) in r²SCAN+rVV10, 0.18 (21%) in optB88-vdW and 0.27 (30%) in RPBE. These are too few for a pass.", "A lower arrangement may exist. A fragment that is no step's reactant has seldom had such a start.", "Of 161 random states and tops on covered faces, a search twice as long from another seed found one lower by over 0.1 eV for 29 (18%), by 1.12 eV at most, and only a higher one for 25. It found one for 1 of the 2 that had none.", "In 14 random cases with no spin in the narrower cells, VASP's r²SCAN+rVV10 gave the saddles' heights over their two ends within 0.008 eV of this program's on average (1.0% of their mean size), and 0.04 eV at worst."], "outcome": "The top is a saddle that was converged on DFT's forces, with a negative curvature along its mode. DFT relaxations from its two sides gave the structures before and after it. Those could stop at 0.05 eV/Å, so either may be a shelf and no true minimum.", "top_above_the_reactants_eV": {"covered": {"rev-vdW-DF2": 1.48, "r²SCAN+rVV10": 1.54, "optB88-vdW": 1.55, "RPBE": 1.53, "range": "0.07 eV, 5% of their mean size (0.07 eV without RPBE)"}, "clean": {"rev-vdW-DF2": 0.97, "r²SCAN+rVV10": 0.96, "optB88-vdW": 1.08, "RPBE": 1.23}}, "top_above_the_free_molecule_eV": {"covered": {"rev-vdW-DF2": 0.74, "r²SCAN+rVV10": 0.73, "optB88-vdW": 0.93, "RPBE": 2.82, "range": "2.09 eV, 160% of their mean size (0.20 eV without RPBE)", "signs": "agree"}, "clean": {"rev-vdW-DF2": -0.13, "r²SCAN+rVV10": -0.12, "optB88-vdW": -0.06, "RPBE": 1.32}}, "rise_of_the_top_from_the_clean_face_eV": {"rev-vdW-DF2": 0.87, "r²SCAN+rVV10": 0.85, "optB88-vdW": 0.99, "RPBE": 1.5, "range": "0.65 eV, 62% of their mean size (0.14 eV without RPBE)", "signs": "agree"}, "entrance": {"about": "A rough estimate of what it costs to get through the layer. PET-MAD pressed the molecule through the layer onto the slab and lifted it off in several ways, and DFT relaxed only the highest point of the lowest one or two, with the height of its centre held and springs that keep its bonds from stretching far, which can raise it. A point whose layer then moved by over 0.8 Å is passed over, so the easiest way in may be lower. It lay 2.9 Å from the slab. That is no saddle, it includes any rearranging of the layer, and the factor has no entropy. In rev-vdW-DF2 it takes 0.6 eV/Å to hold it there, so it's on a steep slope, and the top lies elsewhere. The layer moved by up to 0.3 Å in that relaxation, so a point further in may lie higher.", "above_the_free_molecule_eV": {"rev-vdW-DF2": 0.16, "r²SCAN+rVV10": 0.11, "optB88-vdW": 0.09, "RPBE": 1.51, "range": "1.42 eV, 304% of their mean size (0.07 eV without RPBE)", "signs": "agree"}, "°C": [200, 300, 400], "log10_Boltzmann_factor": {"rev-vdW-DF2": [-1.7, -1.4, -1.2], "r²SCAN+rVV10": [-1.2, -1.0, -0.8], "optB88-vdW": [-0.9, -0.8, -0.7], "RPBE": [-16.1, -13.3, -11.3], "range": [15.2, 12.5, 10.6], "range_without_RPBE": [0.8, 0.6, 0.5]}}, "rates": {"about": "By transition-state theory, at kT/h over the highest in free energy of the top and the two sides, with no tunnelling, diffusion or count of equivalent paths. Where two fragments meet, a constant is per site, and is to be multiplied by both coverages. The adsorbate's atoms vibrate harmonically on a rigid slab, with imaginary modes and those under 50 cm⁻¹ raised to that, which understates the entropy of what is loosely bound. They leave out the layer's own vibrations and the entropy of its arrangements. The products apart have no energy here, so no rise to them is counted.", "°C": [200, 300, 400], "forward": {"rev-vdW-DF2_zero_point_change_to_the_top_eV": -0.16, "rev-vdW-DF2_prefactor_over_the_top_at_300_°C_per_s": "5.0e+12", "log10_rate_constant_per_s": {"rev-vdW-DF2": [-1.4, 1.1, 2.9], "r²SCAN+rVV10": [-2.1, 0.6, 2.4], "optB88-vdW": [-2.2, 0.5, 2.3], "RPBE": [-2.0, 0.6, 2.5], "range": [0.8, 0.6, 0.6], "range_without_RPBE": [0.8, 0.6, 0.6]}}, "from_the_gas": {"about": "Of an ideal gas that is trapped at every collision, and then either leaves or takes this step, on 15 sites a nm². It assumes a free way to where the path begins, which may be a ready hole in the layer, so the real chance may be orders of magnitude lower, as by the entrance's factor.", "collisions_per_site_and_s_at_10_Pa": [6200.0, 5600.0, 5200.0], "log10_chance_per_collision_if_the_way_in_is_free": {"rev-vdW-DF2": [-13.9, -12.5, -11.5], "r²SCAN+rVV10": [-13.7, -12.4, -11.4], "optB88-vdW": [-15.9, -14.1, -12.9], "RPBE": [-36.0, -30.8, -27.1], "range": [22.3, 18.4, 15.7], "range_without_RPBE": [2.2, 1.7, 1.5]}}}, "in_rev-vdW-DF2": {"apart": {"Ti(CH3)Cl3*": "Ti to 2 Si and 3 Ti; C to 1 Si; Cl to 1 Ti (×2); Ti to a spectator's H", "H*": "H to 1 Si and 1 Ti"}, "along_the_path": {"before": {"eV_against_the_top_on_the_structures_mesh": -1.48, "parting_C2–H3_Å": 1.1, "bonded": "Ti to 2 Si and 3 Ti; C to 1 Si; Cl to 1 Ti (×2); Ti to a spectator's H"}, "top": {"eV_against_the_top_on_the_structures_mesh": 0.0, "parting_C2–H3_Å": 1.66, "bonded": "Ti to 2 Si and 2 Ti; C to 1 Si; H to 1 Si; Cl to 1 Ti (×2); Ti to a spectator's H"}, "after": {"eV_against_the_top_on_the_structures_mesh": -0.62, "parting_C2–H3_Å": 2.38, "bonded": "Ti to 2 Si and 2 Ti; C to 1 Si; H to 1 Si and 1 Ti; Cl to 1 Ti (×2); Ti to a spectator's H"}}, "at_the_top": {"bonds_to_the_slab_Å": {"Ti1–Si(s)": [2.58, 2.6], "Ti1–Ti(s)": [3.09, 3.35], "C2–Si(s)": [1.95], "H3–Si(s)": [1.62], "Cl7–Ti(s)": [2.48], "Cl8–Ti(s)": [2.6]}, "own_bonds_Å": {"Ti1–C2": 2.16, "C2–H4": 1.1, "C2–H5": 1.1, "Ti1–Cl6": 2.28, "Ti1–Cl7": 2.44, "Ti1–Cl8": 2.45}, "bader_charge_e": -1.27, "bader_charges_e": {"Ti1": 1.61, "C2": -0.87, "H3": -0.29, "H4": 0.07, "H5": 0.06, "Cl6": -0.58, "Cl7": -0.61, "Cl8": -0.65}, "work_function_eV": {"the_layer_alone": 4.68, "with_it": 4.93}, "wavenumbers_cm-1": "1148i 67 88 133 141 163 165 180 195 217 240 257 285 355 394 504 543 616 799 897 1296 1596 2966 3067", "to_the_nearest_spectators_Å": ["Ti1–H(l) 1.94", "H3–H(l) 2.01", "H4–H(l) 2.12"], "structure_Å": "Ti1 0.00 0.00 0.90; C2 -1.90 -0.77 1.60; H3 -2.94 -1.54 0.56; H4 -1.65 -1.80 1.91; H5 -2.53 -0.24 2.31; Cl6 1.62 0.85 2.26; Cl7 -1.15 2.12 1.24; Cl8 1.11 -2.18 1.09; Ti(s) -0.78 -0.97 -2.21; Ti(s) -1.02 1.97 -1.24; Si(s) 1.15 0.67 -1.30; Si(s) -2.32 -0.27 -0.24; Ti(s) 2.27 -1.68 -1.18; H(l) -0.70 -1.24 -0.41; H(l) -4.62 -2.57 0.18; H(l) -1.53 -3.33 0.44"}}, "notes": ["In RPBE the reactant lies above the free molecule at this structure, so barriers and rates from that state mean little there."], "doubts": ["Some of these results are doubtful; see the notes after them."], "notes_on_the_results": {"doubts": ["Ti(CH3)Cl3*, with the layer, moves an atom of the slab by about 2.05 Å, so it doesn't simply lie on the face as that was cut.", "On PET-MAD 21 of 112 starts of Ti(CH3)Cl3* broke up, so it may split where it reaches the slab, as most of those starts put it in a ready hole in the layer. Its state is only the lowest that stayed whole.", "In rev-vdW-DF2 1 of 5 starts of Ti(CH3)Cl3* on the clean face didn't stay as they were. The lowest of those became TiCl3* + CH3*, 0.35 eV below the given state, which may be short-lived.", "H*, with the layer, moves an atom of the slab by about 1.49 Å, so it doesn't simply lie on the face as that was cut.", "The top, with the layer, moves an atom of the slab by about 2.01 Å, so it doesn't simply lie on the face as that was cut."]}, "run_times": ["a search for a fragment's layers with the learned potential PET-MAD (104 atoms): 2,263 s on 16 vCPUs (AMD EPYC).", "anneals by molecular dynamics, and relaxations with a learned potential, and not DFT (96 atoms): 98 s on one shared H100.", "relaxations with a learned potential, and not DFT (96 atoms): 1 s on one shared H100.", "rev-vdW-DF2 relaxation of a slab in our DFT code, 5 runs (96 atoms): 48 to 373 s each on 16 vCPUs (AMD EPYC, Intel Xeon).", "rev-vdW-DF2 single point on a slab in our DFT code, with a search for lower electronic states, 4 runs (96 to 104 atoms): 50 to 560 s each on 16 vCPUs (AMD EPYC, Intel Xeon).", "a search for a fragment's poses with the learned potential PET-MAD (80 atoms): 758 s on 16 vCPUs (AMD EPYC).", "a search for a step's saddles with the learned potential PET-MAD, 3 runs (80 to 104 atoms): 930 to 1,751 s each on 16 vCPUs (AMD EPYC).", "a search for a fragment's poses among spectators with the learned potential PET-MAD (104 atoms): 2,339 s on 16 vCPUs (Intel Xeon).", "rev-vdW-DF2 search for a saddle and its ends in our DFT code, with the learned potential PET-MAD choosing the steps, 3 runs (104 atoms): 552 to 2,127 s each on 16 vCPUs (AMD EPYC, Intel Xeon).", "r²SCAN+rVV10 single point on a slab in our DFT code, with a search for lower electronic states, 2 runs (96 to 104 atoms): 161 to 165 s each on 16 vCPUs (AMD EPYC).", "optB88-vdW single point on a slab in our DFT code, with a search for lower electronic states, 2 runs (96 to 104 atoms): 37 to 69 s each on 16 vCPUs (AMD EPYC, Intel Xeon).", "RPBE single point on a slab in our DFT code, with a search for lower electronic states, 2 runs (96 to 104 atoms): 72 to 100 s each on 16 vCPUs (Intel Xeon).", "rev-vdW-DF2 force constants of an adsorbate by finite differences in our DFT code, 2 runs (104 atoms): 414 to 509 s each on 16 vCPUs (AMD EPYC, Intel Xeon)."]}